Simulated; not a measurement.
{"formula": "Cu2GeO3", "space_group": "Cc", "property": "infrared spectrum", "method": {"name": "r²SCAN, from the harmonic vibrations at Γ and the Born charges", "program": "dft", "known_error": "In our tests of r²SCAN on 200 measured infrared and Raman lines of 41 crystals, half of the frequencies were within 1.6% and nine in ten within 7%, soft ones worst, but no intensity was compared with a measurement."}, "notes": ["By symmetry, the optical modes are 16A′ + 17A″, seen in both Raman and infrared spectra.", "Only a few kinds of bond are examined in naming a mode's motion, so it may also stretch others.", "The lines are at their harmonic, transverse frequencies. Stability away from Γ wasn't calculated. Intensities are areas, averaged over directions and for a mole of the formula as it's written. A relative one has the largest as 100. Brackets give the direction of the field that is absorbed. Only the main shares of the kinetic energy are given.", "The remaining notes are on the crystal's structure and ground state.", "r²SCAN binds monovalent Cu in oxides too weakly against divalent Cu and the metal, by about 0.1 eV for each Cu atom in our test against measurement. So it makes Cu₂O unstable against CuO and Cu, though the real one is stable.", "r²SCAN puts Cu's and Ag's filled d levels too high, so such a compound's gap is typically 0.8 to 1.5 eV too narrow, and can close."], "caution": "Some of these results are doubtful; see the notes after them.", "structure": {"cell": {"a": 5.486, "b": 10.647, "c": 5.364, "beta": 107.81}, "sites": [["Cu", "4a", 0, 0.1282, 0], ["Cu", "4a", 0.1721, 0.197, 0.6086], ["Ge", "4a", 0.556, 0.0827, 0.4561], ["O", "4a", 0.1832, 0.4618, 0.2957], ["O", "4a", 0.2072, 0.2769, 0.9268], ["O", "4a", 0.2228, 0.0807, 0.3657]], "relaxed_in": "r²SCAN", "starting_structure": "a calculated one from the Open Quantum Materials Database"}, "values": {"infrared_active_lines": 33, "strongest_line_cm-1": 697, "its_intensity_km_per_mol": 385, "total_intensity_km_per_mol": 2516, "highest_polar_longitudinal_frequency_cm-1": 789, "lines": [{"frequency_cm-1": 61, "symmetry": "A″ (∥ b)", "relative_intensity": 0, "raman_active": true, "kinetic_energy": "Cu 97%"}, {"frequency_cm-1": 66, "symmetry": "A′ (⊥ b)", "relative_intensity": 0, "raman_active": true, "kinetic_energy": "Cu 93%"}, {"frequency_cm-1": 73, "symmetry": "A′ (⊥ b)", "relative_intensity": 0, "raman_active": true, "kinetic_energy": "Cu 64%, Ge 24%"}, {"frequency_cm-1": 73, "symmetry": "A″ (∥ b)", "relative_intensity": 3, "raman_active": true, "kinetic_energy": "Cu 79%"}, {"frequency_cm-1": 98, "symmetry": "A″ (∥ b)", "relative_intensity": 0, "raman_active": true, "kinetic_energy": "Cu 79%"}, {"frequency_cm-1": 100, "symmetry": "A′ (⊥ b)", "relative_intensity": 2, "raman_active": true, "kinetic_energy": "Cu 76%, O 17%"}, {"frequency_cm-1": 103, "symmetry": "A″ (∥ b)", "relative_intensity": 0, "raman_active": true, "kinetic_energy": "Cu 86%"}, {"frequency_cm-1": 105, "symmetry": "A′ (⊥ b)", "relative_intensity": 1, "raman_active": true, "kinetic_energy": "Cu 95%"}, {"frequency_cm-1": 122, "symmetry": "A″ (∥ b)", "relative_intensity": 3, "raman_active": true, "kinetic_energy": "Cu 71%, Ge 17%"}, {"frequency_cm-1": 136, "symmetry": "A′ (⊥ b)", "relative_intensity": 11, "raman_active": true, "kinetic_energy": "Ge 39%, Cu 34%, O 27%"}, {"frequency_cm-1": 147, "symmetry": "A″ (∥ b)", "relative_intensity": 1, "raman_active": true, "kinetic_energy": "Ge 36%, Cu 35%, O 29%"}, {"frequency_cm-1": 160, "symmetry": "A′ (⊥ b)", "relative_intensity": 3, "raman_active": true, "kinetic_energy": "Cu 54%, Ge 23%, O 22%"}, {"frequency_cm-1": 185, "symmetry": "A″ (∥ b)", "relative_intensity": 0, "raman_active": true, "kinetic_energy": "O 37%, Cu 37%, Ge 26%"}, {"frequency_cm-1": 187, "symmetry": "A′ (⊥ b)", "relative_intensity": 1, "raman_active": true, "kinetic_energy": "O 91%"}, {"frequency_cm-1": 244, "symmetry": "A″ (∥ b)", "relative_intensity": 31, "raman_active": true, "kinetic_energy": "O 72%, Ge 23%"}, {"frequency_cm-1": 256, "symmetry": "A′ (⊥ b)", "relative_intensity": 6, "raman_active": true, "kinetic_energy": "Ge 53%, Cu 26%, O 22%"}, {"frequency_cm-1": 286, "symmetry": "A″ (∥ b)", "relative_intensity": 18, "raman_active": true, "kinetic_energy": "O 89%"}, {"frequency_cm-1": 302, "symmetry": "A′ (⊥ b)", "relative_intensity": 40, "raman_active": true, "kinetic_energy": "O 80%"}, {"frequency_cm-1": 303, "symmetry": "A″ (∥ b)", "relative_intensity": 3, "raman_active": true, "kinetic_energy": "Ge 62%, O 20%, Cu 18%"}, {"frequency_cm-1": 310, "symmetry": "A′ (⊥ b)", "relative_intensity": 43, "raman_active": true, "kinetic_energy": "O 83%"}, {"frequency_cm-1": 328, "symmetry": "A″ (∥ b)", "relative_intensity": 2, "raman_active": true, "kinetic_energy": "O 72%, Ge 23%"}, {"frequency_cm-1": 408, "symmetry": "A′ (⊥ b)", "relative_intensity": 11, "raman_active": true, "kinetic_energy": "O 83%"}, {"frequency_cm-1": 446, "symmetry": "A″ (∥ b)", "relative_intensity": 1, "raman_active": true, "kinetic_energy": "O 86%"}, {"frequency_cm-1": 507, "symmetry": "A″ (∥ b)", "relative_intensity": 40, "raman_active": true, "kinetic_energy": "O 78%"}, {"frequency_cm-1": 509, "symmetry": "A′ (⊥ b)", "relative_intensity": 34, "raman_active": true, "kinetic_energy": "O 75%, Cu 20%"}, {"frequency_cm-1": 529, "symmetry": "A′ (⊥ b)", "relative_intensity": 75, "raman_active": true, "kinetic_energy": "O 84%"}, {"frequency_cm-1": 551, "symmetry": "A″ (∥ b)", "relative_intensity": 7, "raman_active": true, "kinetic_energy": "O 86%"}, {"frequency_cm-1": 697, "symmetry": "A′ (⊥ b)", "relative_intensity": 100, "raman_active": true, "kinetic_energy": "O 90%", "motion": "stretches Ge–O"}, {"frequency_cm-1": 709, "symmetry": "A″ (∥ b)", "relative_intensity": 24, "raman_active": true, "kinetic_energy": "O 87%", "motion": "stretches Ge–O"}, {"frequency_cm-1": 725, "symmetry": "A′ (⊥ b)", "relative_intensity": 64, "raman_active": true, "kinetic_energy": "O 86%", "motion": "stretches Ge–O"}, {"frequency_cm-1": 743, "symmetry": "A″ (∥ b)", "relative_intensity": 83, "raman_active": true, "kinetic_energy": "O 84%, Ge 15%", "motion": "stretches Ge–O"}, {"frequency_cm-1": 764, "symmetry": "A′ (⊥ b)", "relative_intensity": 40, "raman_active": true, "kinetic_energy": "O 85%", "motion": "stretches Ge–O"}, {"frequency_cm-1": 785, "symmetry": "A″ (∥ b)", "relative_intensity": 3, "raman_active": true, "kinetic_energy": "O 94%", "motion": "stretches Ge–O"}]}, "ground_state": {"method": "r²SCAN", "program": "dft", "energy_above_hull_meV_per_atom": 182, "magnetic_order": "none"}, "notes_on_the_results": {"notes": ["The second strongest line, at 743 cm⁻¹, is 83% as strong as the strongest, so a small error could make them change places.", "The Born charges, as means over directions and each element's atoms, are 0.99 for Cu, 3.41 for Ge and −1.80 for O. A line's dipole needn't follow from the mean Born charges, since their principal values run from 0.31 to 1.51 for Cu and from −3.14 to −1.23 for O.", "The remaining notes are on the crystal's structure and ground state.", "The crystal's relaxation moved far from the starting structure.", "Another structure of this formula, one built by analogy in space group P2_12_12_1, lies 12 meV per atom below the crystal."]}, "run_times": {"this_property": ["r²SCAN DFPT Γ-point phonons, permittivity and Born charges with their ground state (12 atoms, 270 k-points, further k-points of its own for the field's response): 4.3 min on 16 vCPUs (AMD EPYC)."]}}